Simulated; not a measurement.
{"material": "TaRh₃ on 4H-SiC(0001)", "family": "contacts to silicon carbide", "design": {"semiconductor": "4H-SiC", "face": "(0001)", "contact": "TaRh3"}, "name": "TaRh₃ on 4H-SiC(0001)", "semiconductor": "4H-SiC", "semiconductor_face": "(0001)", "contact": "TaRh3", "contact_structure": "relaxed from COD 1537859", "contact_space_group": "Pm-3m", "spin": "none, so any magnetic order is left out", "terminating_element": null, "segregated_element": null, "method": "Periodic cells of alternating semiconductor and contact, each with two interfaces and its own orientation of the contact, which takes the strain. The learned potential PET-MAD chose each cell's endings and arrangement. Our DFT code then relaxed all but the semiconductor's middle in r²SCAN (PAW, 480 eV). A barrier joins r²SCAN's Fermi level to the bulk's HSE06 band edges through the electrostatic potential in that middle, with spin–orbit coupling in the valence edge. It is the named face's, and the interface energy is the mean of that face's and the opposite one's. The interface energy is against the bulk semiconductor and the strained contact, whose strain energy is the learned potential's, at the chemical potentials given, which are in the middle of any range that is left free, and against the pure element for any added atoms. That with no reservoir has each cell at the potentials that favour it least, of those that the two crystals allow. A relaxation has settled once its forces are under 0.12 eV/Å and the next step promises under 0.03 eV, or once they are under 0.35 eV/Å and two steps have gained under 0.03 eV.", "check_against_measurements": {"summary": "This method failed its comparison with measurements on such contacts. Against 8 published barriers of cleanly laid or reacted contacts on bare 6H-SiC, it was 0.39 eV off (root mean square), and 0.18 eV too high on average. Seven more, on oxygen-covered 3C-SiC, were 0.71 eV too low. Over all 15, the difference between two contacts was 0.51 eV off, which is worse than the 0.41 eV of predicting none, and had the right sign in only 12 of 23 pairs that differ by 0.2 eV or more. Most compounds, and interface energies, are unchecked. The calculated gaps are 0.11 to 0.14 eV under the measured ones in Hara's thesis (Kyoto University). So these values are this method's, and aren't known to be a real contact's.", "properties": {}}, "notes": ["on this polar face the barrier is rough, as the potential's slope in the semiconductor's middle is followed in a straight line to the face", "every interface is clean and at 0 K; the search lets the outer 3 to 4 Å of each crystal mix, which for a reactive metal can take up most or all of the contact, as that may be only 11 Å thick", "the search is short and can miss the lowest arrangement, and the barriers have no image lowering or band bending", "the k-mesh is shifted to leave out the zone's centre, so states at a band's very edge aren't sampled; a negative barrier means that the Fermi level lies in the band, and its size is rough", "VASP supplied the band edges' small steps from the k-mesh to the true extrema, and the spin–orbit shift", "the search could add or remove outer atoms, so the element that meets the contact needn't be the one that usually ends this face"], "electron_barrier_eV": 1.88, "hole_barrier_eV": 1.25, "hse06_band_gap_eV": 3.14, "interface_energy_J_per_m2": 1.02, "interface_energy_with_no_reservoir_J_per_m2": 1.79, "values_are": "means over the cells", "cells_without_a_result": 0, "barrier_standard_error_eV": 0.23, "barrier_standard_error_is": "from these cells' scatter", "chemical_potentials_against_the_elements_eV": {"Si": -0.36, "C": -0.36, "Ta": -1.3, "Rh": -0.43}, "cells": [{"contact_face": "(100)", "contact_strains_percent": [1.3, -2.5], "area_angstrom2": 73.7, "formula": "C72Rh53Si83Ta15", "electron_barrier_eV": 1.65, "hole_barrier_eV": 1.48, "interface_energy_J_per_m2": 0.94, "rough_electron_barrier_at_the_opposite_face_eV": 0.78, "k_mesh": [6, 2, 1], "largest_force_eV_per_angstrom": 0.088, "relaxation_settled": true, "thickest_mixed_layer_angstrom": 0.2, "contact_atoms": 68, "contact_atoms_over_3.6_angstrom_from_the_semiconductors": 35, "structure_from_the_learned_potential": {"lattice_angstrom": [[0.0, 5.327, 0.0], [-13.841, -2.664, 0.0], [-3.071, -3.666, 35.56]], "species": ["Rh", "Ta", "Ta", "Ta", "Ta", "Ta", "Rh", "Rh", "Rh", "Rh", "Rh", "Rh", "Rh", "Rh", "Rh", "Rh", "Rh", "Rh", "Rh", "Rh", "Si", "Si", "Si", "Si", "Si", "Si", "Si", "Si", "Si", "C", "C", "C", "C", "C", "C", "C", "C", "C", "Si", "Si", "Si", "Si", "Si", "Si", "Si", "Si", "Si", "C", "C", "C", "C", "C", "C", "C", "C", "C", "Si", "Si", "Si", "Si", "Si", "Si", "Si", "Si", "Si", "C", "C", "C", "C", "C", "C", "C", "C", "C", "Si", "Si", "Si", "Si", "Si", "Si", "Si", "Si", "Si", "C", "C", "C", "C", "C", "C", "C", "C", "C", "Si", "Si", "Si", "Si", "Si", "Si", "Si", "Si", "Si", "C", "C", "C", "C", "C", "C", "C", "C", "C", "Si", "Si", "Si", "Si", "Si", "Si", "Si", "Si", "Si", "C", "C", "C", "C", "C", "C", "C", "C", "C", "Si", "Si", "Si", "Si", "Si", "Si", "Si", "Si", "Si", "C", "C", "C", "C", "C", "C", "C", "C", "C", "Si", "Si", "Si", "Si", "Si", "Si", "Si", "Si", "Si", "C", "C", "C", "C", "C", "C", "C", "C", "C", "Si", "Si", "Si", "Si", "Si", "Si", "Si", "Si", "Si", "Rh", "Rh", "Rh", "Rh", "Rh", "Rh", "Rh", "Rh", "Si", "Si", "Rh", "Ta", "Ta", "Ta", "Rh", "Rh", "Rh", "Rh", "Ta", "Ta", "Rh", "Rh", "Rh", "Rh", "Rh", "Rh", "Rh", "Rh", "Rh", "Rh", "Rh", "Rh", "Rh", "Rh", "Rh", "Ta", "Ta", "Ta", "Ta", "Ta", "Rh", "Rh", "Rh", "Rh", "Rh", "Rh", "Rh", "Rh", "Rh", "Rh"], "cartesian_positions_angstrom": [[-3.076, 1.797, -13.311], [-0.34, 1.789, -13.281], [-5.812, 1.79, -13.283], [-3.077, 4.458, -13.261], [-8.633, -0.873, -13.211], [-11.36, 1.791, -13.212], [-0.265, 4.447, -13.221], [-5.887, -0.879, -13.22], [-8.575, 1.786, -13.16], [-11.419, -0.877, -13.158], [-1.735, 0.474, -11.316], [-4.418, 0.473, -11.311], [-1.733, 3.097, -11.285], [-4.426, 3.097, -11.286], [-9.992, 0.456, -11.096], [-10.006, 3.12, -11.097], [-7.163, 0.46, -11.103], [-12.836, -2.205, -11.1], [-7.177, 3.123, -11.098], [-12.823, 0.461, -11.1], [-3.076, 1.766, -9.834], [-0.797, 4.472, -9.75], [-5.821, 1.798, -9.745], [-0.331, 1.8, -9.742], [-5.358, -0.858, -9.748], [-8.713, 1.799, -9.72], [-11.283, -0.865, -9.719], [-8.35, -0.859, -9.676], [-11.642, 1.803, -9.677], [-1.43, 4.453, -7.928], [-4.722, -0.874, -7.928], [-3.077, 1.763, -7.931], [-10.849, -0.884, -7.86], [-9.144, 1.779, -7.861], [-0.041, 1.781, -7.869], [-6.112, 1.781, -7.87], [-7.807, -0.88, -7.845], [-12.186, 1.784, -7.846], [-3.076, 3.569, -7.38], [-1.548, 0.885, -7.244], [-4.606, 0.886, -7.243], [-13.778, 0.885, -7.235], [-6.214, 3.549, -7.234], [-10.7, 0.874, -7.208], [-9.293, -1.79, -7.208], [-7.656, 0.883, -7.211], [-12.337, -1.78, -7.211], [-1.546, 0.889, -5.358], [-12.319, -1.778, -5.334], [-13.823, 0.886, -5.351], [-9.25, -1.784, -5.333], [-10.742, 0.88, -5.333], [-6.169, 3.55, -5.35], [-7.674, 0.885, -5.334], [-3.075, 3.565, -5.431], [-4.606, 0.888, -5.358], [-13.849, -0.889, -4.713], [-10.775, -0.893, -4.705], [-12.293, 1.772, -4.712], [-7.7, -0.892, -4.712], [-9.218, 1.771, -4.705], [-4.612, 4.438, -4.738], [-6.143, 1.774, -4.713], [-1.54, 4.439, -4.738], [-3.076, 1.789, -4.736], [-13.841, -0.888, -2.836], [-10.765, -0.888, -2.836], [-12.303, 1.776, -2.836], [-7.69, -0.888, -2.836], [-9.227, 1.776, -2.836], [-4.614, 4.44, -2.836], [-6.152, 1.776, -2.836], [-1.538, 4.44, -2.836], [-3.076, 1.776, -2.836], [-12.303, 0.0, -2.205], [-9.227, 0.0, -2.205], [-10.765, 2.664, -2.205], [-6.152, 0.0, -2.205], [-7.69, 2.664, -2.205], [-3.076, 0.0, -2.205], [-4.614, 2.664, -2.205], [0.0, 0.0, -2.205], [-1.538, 2.664, -2.205], [-12.303, 0.0, -0.312], [-9.227, 0.0, -0.312], [-10.765, 2.664, -0.312], [-6.152, 0.0, -0.312], [-7.69, 2.664, -0.312], [-3.076, 0.0, -0.312], [-4.614, 2.664, -0.312], [0.0, 0.0, -0.312], [-1.538, 2.664, -0.312], [-13.841, -0.888, 0.312], [-10.765, -0.888, 0.312], [-12.303, 1.776, 0.312], [-7.69, -0.888, 0.312], [-9.227, 1.776, 0.312], [-4.614, 4.44, 0.312], [-6.152, 1.776, 0.312], [-1.538, 4.44, 0.312], [-3.076, 1.776, 0.312], [-13.841, -0.888, 2.199], [-10.765, -0.888, 2.199], [-12.303, 1.776, 2.199], [-7.69, -0.888, 2.199], [-9.227, 1.776, 2.199], [-4.614, 4.44, 2.199], [-6.152, 1.776, 2.199], [-1.538, 4.44, 2.199], [-3.076, 1.776, 2.199], [-1.538, 0.888, 2.83], [-12.303, -1.776, 2.83], [-13.841, 0.888, 2.83], [-9.227, -1.776, 2.83], [-10.765, 0.888, 2.83], [-6.152, 3.552, 2.83], [-7.69, 0.888, 2.83], [-3.076, 3.552, 2.83], [-4.614, 0.888, 2.83], [-1.538, 0.889, 4.726], [-12.303, -1.774, 4.724], [-13.84, 0.889, 4.724], [-9.228, -1.774, 4.725], [-10.764, 0.89, 4.726], [-6.152, 3.551, 4.726], [-7.689, 0.888, 4.729], [-3.076, 3.553, 4.725], [-4.614, 0.888, 4.729], [-13.841, -0.886, 5.351], [-10.767, -0.887, 5.35], [-12.303, 1.778, 5.351], [-7.69, -0.89, 5.351], [-9.227, 1.778, 5.352], [-4.614, 4.438, 5.351], [-6.152, 1.777, 5.355], [-1.536, 4.44, 5.35], [-3.075, 1.779, 5.351], [-13.839, -0.882, 7.239], [-12.304, 1.781, 7.238], [-1.536, 4.44, 7.236], [-10.765, -0.887, 7.237], [-7.688, -0.891, 7.242], [-4.613, 4.437, 7.242], [-3.076, 1.78, 7.242], [-9.226, 1.781, 7.242], [-6.15, 1.781, 7.251], [-6.151, 0.002, 7.865], [-13.842, 2.671, 7.871], [-12.301, 0.007, 7.871], [-3.071, 0.003, 7.862], [-9.23, 0.003, 7.862], [-10.767, 2.666, 7.876], [-1.535, 2.666, 7.876], [-7.692, 2.661, 7.883], [-4.609, 2.662, 7.884], [-6.151, 0.006, 9.757], [-0.01, 0.011, 9.768], [-12.295, 0.011, 9.768], [-3.074, -0.0, 9.749], [-9.229, -0.0, 9.749], [-10.774, 2.664, 9.783], [-1.531, 2.664, 9.782], [-7.7, 2.665, 9.806], [-4.605, 2.665, 9.808], [-6.152, 1.766, 10.445], [-4.61, -0.868, 10.372], [-7.692, -0.87, 10.371], [-12.314, 1.784, 10.439], [-13.83, -0.88, 10.44], [-1.534, 4.438, 10.43], [-10.768, -0.889, 10.431], [-3.061, 1.746, 10.459], [-9.241, 1.746, 10.459], [-4.781, 2.033, 12.515], [-7.51, 2.029, 12.52], [-1.993, 2.088, 12.614], [-10.293, 2.094, 12.617], [-13.099, -0.676, 12.68], [-13.03, 1.987, 12.681], [-10.294, -0.577, 12.719], [-1.995, -0.58, 12.719], [-4.553, -0.408, 12.696], [-7.735, -0.412, 12.696], [-6.143, 3.775, 14.284], [-0.618, 0.767, 14.529], [-11.675, 0.768, 14.529], [-6.147, 1.037, 14.53], [-3.392, 0.744, 14.563], [-8.9, 0.745, 14.564], [-0.596, 3.406, 14.576], [-11.695, -1.92, 14.576], [-3.307, 3.35, 14.564], [-8.984, -1.975, 14.565], [-1.994, -0.566, 16.506], [-13.068, -0.566, 16.525], [-7.522, -0.52, 16.473], [-4.78, 2.156, 16.467], [-10.305, 2.103, 16.517], [-4.773, -0.52, 16.474], [-1.99, 2.101, 16.518], [-10.301, -0.566, 16.509], [-7.515, 2.155, 16.469], [-13.067, 2.098, 16.526], [-3.373, 0.796, 18.428], [-0.602, 3.433, 18.466], [-8.92, 0.796, 18.428], [-6.147, 3.454, 18.426], [-11.692, -1.894, 18.467], [-3.373, 3.475, 18.432], [-0.595, 0.768, 18.456], [-8.922, -1.852, 18.433], [-6.147, 0.783, 18.399], [-11.699, 0.768, 18.455], [-1.986, -0.546, 20.396], [-13.067, -0.552, 20.451], [-7.547, -0.536, 20.363], [-4.748, 2.12, 20.363], [-10.314, 2.113, 20.403], [-4.748, -0.537, 20.363], [-1.981, 2.112, 20.403], [-10.31, -0.546, 20.398], [-7.547, 2.121, 20.363], [-13.069, 2.111, 20.451]]}, "structure_relaxed_in_r2scan": {"lattice_angstrom": [[0.0, 5.327, 0.0], [-13.841, -2.664, 0.0], [-3.071, -3.667, 35.556]], "species": ["Rh", "Ta", "Ta", "Ta", "Ta", "Ta", "Rh", "Rh", "Rh", "Rh", "Rh", "Rh", "Rh", "Rh", "Rh", "Rh", "Rh", "Rh", "Rh", "Rh", "Si", "Si", "Si", "Si", "Si", "Si", "Si", "Si", "Si", "C", "C", "C", "C", "C", "C", "C", "C", "C", "Si", "Si", "Si", "Si", "Si", "Si", "Si", "Si", "Si", "C", "C", "C", "C", "C", "C", "C", "C", "C", "Si", "Si", "Si", "Si", "Si", "Si", "Si", "Si", "Si", "C", "C", "C", "C", "C", "C", "C", "C", "C", "Si", "Si", "Si", "Si", "Si", "Si", "Si", "Si", "Si", "C", "C", "C", "C", "C", "C", "C", "C", "C", "Si", "Si", "Si", "Si", "Si", "Si", "Si", "Si", "Si", "C", "C", "C", "C", "C", "C", "C", "C", "C", "Si", "Si", "Si", "Si", "Si", "Si", "Si", "Si", "Si", "C", "C", "C", "C", "C", "C", "C", "C", "C", "Si", "Si", "Si", "Si", "Si", "Si", "Si", "Si", "Si", "C", "C", "C", "C", "C", "C", "C", "C", "C", "Si", "Si", "Si", "Si", "Si", "Si", "Si", "Si", "Si", "C", "C", "C", "C", "C", "C", "C", "C", "C", "Si", "Si", "Si", "Si", "Si", "Si", "Si", "Si", "Si", "Rh", "Rh", "Rh", "Rh", "Rh", "Rh", "Rh", "Rh", "Si", "Si", "Rh", "Ta", "Ta", "Ta", "Rh", "Rh", "Rh", "Rh", "Ta", "Ta", "Rh", "Rh", "Rh", "Rh", "Rh", "Rh", "Rh", "Rh", "Rh", "Rh", "Rh", "Rh", "Rh", "Rh", "Rh", "Ta", "Ta", "Ta", "Ta", "Ta", "Rh", "Rh", "Rh", "Rh", "Rh", "Rh", "Rh", "Rh", "Rh", "Rh"], "cartesian_positions_angstrom": [[-3.076, 1.798, -13.309], [-0.344, 1.795, -13.311], [-5.808, 1.795, -13.31], [-3.076, 4.458, -13.284], [-8.632, -0.872, -13.27], [-11.362, 1.792, -13.27], [-0.257, 4.457, -13.222], [-5.894, -0.87, -13.223], [-8.58, 1.791, -13.168], [-11.412, -0.871, -13.168], [-1.729, 0.481, -11.311], [-4.424, 0.482, -11.308], [-1.727, 3.094, -11.28], [-4.424, 3.096, -11.283], [-9.992, 0.465, -11.104], [-10.002, 3.129, -11.107], [-7.171, 0.47, -11.124], [-12.822, -2.195, -11.122], [-7.18, 3.13, -11.119], [-12.814, 0.465, -11.122], [-3.076, 1.762, -9.847], [-0.849, 4.472, -9.745], [-5.859, 1.8, -9.758], [-0.292, 1.801, -9.758], [-5.305, -0.858, -9.746], [-8.742, 1.805, -9.723], [-11.252, -0.86, -9.723], [-8.315, -0.855, -9.687], [-11.678, 1.806, -9.686], [-1.431, 4.452, -7.912], [-4.722, -0.876, -7.913], [-3.076, 1.755, -7.938], [-10.846, -0.881, -7.851], [-9.148, 1.783, -7.851], [-0.036, 1.779, -7.875], [-6.117, 1.779, -7.875], [-7.81, -0.879, -7.844], [-12.185, 1.784, -7.844], [-3.076, 3.558, -7.378], [-1.542, 0.889, -7.248], [-4.611, 0.889, -7.248], [-13.778, 0.881, -7.235], [-6.216, 3.544, -7.235], [-10.703, 0.877, -7.204], [-9.29, -1.787, -7.204], [-7.662, 0.883, -7.213], [-12.332, -1.781, -7.213], [-1.545, 0.89, -5.355], [-12.32, -1.78, -5.331], [-13.82, 0.885, -5.346], [-9.253, -1.784, -5.324], [-10.741, 0.88, -5.325], [-6.173, 3.549, -5.346], [-7.673, 0.884, -5.331], [-3.076, 3.561, -5.423], [-4.608, 0.889, -5.356], [-13.848, -0.89, -4.716], [-10.776, -0.893, -4.706], [-12.293, 1.772, -4.714], [-7.7, -0.891, -4.714], [-9.217, 1.77, -4.706], [-4.612, 4.439, -4.742], [-6.145, 1.774, -4.717], [-1.54, 4.439, -4.742], [-3.076, 1.785, -4.74], [-13.841, -0.888, -2.836], [-10.765, -0.888, -2.836], [-12.303, 1.776, -2.836], [-7.69, -0.888, -2.836], [-9.227, 1.776, -2.836], [-4.614, 4.44, -2.836], [-6.152, 1.776, -2.836], [-1.538, 4.44, -2.836], [-3.076, 1.776, -2.836], [-12.303, 0.0, -2.205], [-9.227, 0.0, -2.205], [-10.765, 2.664, -2.205], [-6.152, 0.0, -2.205], [-7.69, 2.664, -2.205], [-3.076, 0.0, -2.205], [-4.614, 2.664, -2.205], [0.0, 0.0, -2.205], [-1.538, 2.664, -2.205], [-12.303, 0.0, -0.312], [-9.227, 0.0, -0.312], [-10.765, 2.664, -0.312], [-6.152, 0.0, -0.312], [-7.69, 2.664, -0.312], [-3.076, 0.0, -0.312], [-4.614, 2.664, -0.312], [0.0, 0.0, -0.312], [-1.538, 2.664, -0.312], [-13.841, -0.888, 0.312], [-10.765, -0.888, 0.312], [-12.303, 1.776, 0.312], [-7.69, -0.888, 0.312], [-9.227, 1.776, 0.312], [-4.614, 4.44, 0.312], [-6.152, 1.776, 0.312], [-1.538, 4.44, 0.312], [-3.076, 1.776, 0.312], [-13.841, -0.888, 2.199], [-10.765, -0.888, 2.199], [-12.303, 1.776, 2.199], [-7.69, -0.888, 2.199], [-9.227, 1.776, 2.199], [-4.614, 4.44, 2.199], [-6.152, 1.776, 2.199], [-1.538, 4.44, 2.199], [-3.076, 1.776, 2.199], [-1.538, 0.888, 2.83], [-12.303, -1.776, 2.83], [-13.841, 0.888, 2.83], [-9.227, -1.776, 2.83], [-10.765, 0.888, 2.83], [-6.152, 3.552, 2.83], [-7.69, 0.888, 2.83], [-3.076, 3.552, 2.83], [-4.614, 0.888, 2.83], [-1.538, 0.888, 4.722], [-12.303, -1.775, 4.72], [-13.84, 0.889, 4.72], [-9.227, -1.775, 4.719], [-10.764, 0.888, 4.722], [-6.151, 3.551, 4.72], [-7.688, 0.888, 4.724], [-3.076, 3.552, 4.719], [-4.614, 0.888, 4.724], [-13.841, -0.886, 5.352], [-10.766, -0.889, 5.351], [-12.303, 1.778, 5.352], [-7.689, -0.891, 5.352], [-9.227, 1.778, 5.352], [-4.613, 4.437, 5.352], [-6.151, 1.778, 5.355], [-1.537, 4.438, 5.352], [-3.075, 1.778, 5.352], [-13.839, -0.885, 7.236], [-12.304, 1.779, 7.235], [-1.538, 4.437, 7.235], [-10.765, -0.89, 7.235], [-7.689, -0.891, 7.236], [-4.613, 4.436, 7.236], [-3.075, 1.779, 7.236], [-9.228, 1.778, 7.235], [-6.152, 1.778, 7.244], [-6.151, 0.0, 7.868], [-13.844, 2.668, 7.873], [-12.3, 0.005, 7.873], [-3.072, 0.003, 7.866], [-9.231, 0.002, 7.866], [-10.766, 2.661, 7.879], [-1.536, 2.661, 7.88], [-7.693, 2.661, 7.881], [-4.61, 2.66, 7.881], [-6.151, 0.01, 9.748], [-0.014, 0.02, 9.76], [-12.288, 0.02, 9.761], [-3.075, 0.007, 9.743], [-9.227, 0.007, 9.744], [-10.774, 2.669, 9.78], [-1.529, 2.67, 9.782], [-7.697, 2.676, 9.794], [-4.606, 2.676, 9.794], [-6.152, 1.771, 10.453], [-4.608, -0.857, 10.375], [-7.694, -0.857, 10.376], [-12.321, 1.792, 10.421], [-13.822, -0.872, 10.422], [-1.532, 4.444, 10.43], [-10.77, -0.885, 10.431], [-3.071, 1.754, 10.443], [-9.233, 1.756, 10.442], [-4.794, 1.978, 12.539], [-7.499, 1.978, 12.541], [-2.018, 2.108, 12.585], [-10.272, 2.108, 12.588], [-13.114, -0.698, 12.673], [-13.019, 1.967, 12.675], [-10.299, -0.571, 12.715], [-1.995, -0.57, 12.715], [-4.545, -0.458, 12.709], [-7.747, -0.461, 12.71], [-6.147, 3.725, 14.293], [-0.618, 0.764, 14.52], [-11.675, 0.763, 14.521], [-6.148, 0.969, 14.571], [-3.375, 0.76, 14.544], [-8.918, 0.758, 14.545], [-0.592, 3.415, 14.563], [-11.701, -1.911, 14.565], [-3.291, 3.362, 14.585], [-9.002, -1.966, 14.589], [-1.995, -0.564, 16.498], [-13.067, -0.554, 16.513], [-7.526, -0.523, 16.469], [-4.78, 2.161, 16.449], [-10.298, 2.094, 16.518], [-4.767, -0.522, 16.467], [-1.997, 2.096, 16.519], [-10.297, -0.565, 16.499], [-7.513, 2.16, 16.45], [-13.067, 2.11, 16.512], [-3.381, 0.798, 18.427], [-0.605, 3.444, 18.456], [-8.912, 0.798, 18.428], [-6.146, 3.47, 18.416], [-11.69, -1.883, 18.457], [-3.372, 3.474, 18.42], [-0.601, 0.775, 18.432], [-8.921, -1.854, 18.419], [-6.146, 0.79, 18.397], [-11.692, 0.775, 18.433], [-1.983, -0.542, 20.383], [-13.068, -0.546, 20.42], [-7.54, -0.533, 20.354], [-4.75, 2.125, 20.355], [-10.312, 2.122, 20.387], [-4.752, -0.533, 20.355], [-1.981, 2.121, 20.388], [-10.311, -0.542, 20.385], [-7.544, 2.125, 20.357], [-13.068, 2.117, 20.422]]}}, {"contact_face": "(111)", "contact_strains_percent": [-2.5, -2.5], "area_angstrom2": 24.6, "formula": "C27Rh17Si31Ta5", "electron_barrier_eV": 2.11, "hole_barrier_eV": 1.02, "interface_energy_J_per_m2": 1.09, "rough_electron_barrier_at_the_opposite_face_eV": 1.15, "k_mesh": [6, 6, 1], "largest_force_eV_per_angstrom": 0.092, "relaxation_settled": true, "thickest_mixed_layer_angstrom": 0.2, "contact_atoms": 22, "contact_atoms_over_3.6_angstrom_from_the_semiconductors": 12, "structure_from_the_learned_potential": {"lattice_angstrom": [[0.0, 5.327, 0.0], [-4.614, -2.664, 0.0], [-2.022, -3.618, 37.969]], "species": ["Ta", "Rh", "Rh", "Rh", "Rh", "Rh", "Rh", "Ta", "Si", "Si", "C", "C", "C", "Si", "Si", "Si", "C", "C", "C", "Si", "Si", "Si", "C", "C", "C", "Si", "Si", "Si", "C", "C", "C", "Si", "Si", "Si", "C", "C", "C", "Si", "Si", "Si", "C", "C", "C", "Si", "Si", "Si", "C", "C", "C", "Si", "Si", "Si", "C", "C", "C", "Si", "Si", "Si", "C", "C", "C", "Si", "Si", "Si", "Si", "Rh", "Rh", "Si", "Rh", "Rh", "Rh", "Ta", "Rh", "Rh", "Rh", "Ta", "Rh", "Rh", "Rh", "Ta"], "cartesian_positions_angstrom": [[-4.62, 2.657, -16.192], [-0.026, 2.656, -16.044], [-2.302, 1.345, -16.048], [-2.299, 3.971, -16.049], [-3.849, 1.311, -13.801], [-3.832, -1.332, -13.806], [-1.551, 0.005, -13.808], [-1.535, 2.657, -12.936], [-4.617, 2.661, -12.138], [-3.075, -0.009, -12.117], [-1.538, 2.66, -10.559], [-4.615, 2.66, -10.321], [-3.077, -0.002, -10.308], [-1.537, 4.387, -9.764], [-3.035, 1.8, -9.766], [-0.044, 1.796, -9.764], [-1.538, 4.424, -7.88], [-3.066, 1.782, -7.881], [-0.014, 1.781, -7.88], [-4.61, 0.888, -7.239], [-1.54, 0.882, -7.24], [-3.081, -1.774, -7.24], [-1.54, 0.886, -5.352], [-3.078, -1.774, -5.352], [-4.612, 0.888, -5.352], [-4.615, -0.889, -4.722], [-1.538, 4.439, -4.722], [-3.077, 1.776, -4.722], [-4.614, -0.888, -2.836], [-1.538, 4.44, -2.836], [-3.076, 1.776, -2.836], [-3.076, 0.0, -2.205], [0.0, 0.0, -2.205], [-1.538, 2.664, -2.205], [-3.076, 0.0, -0.312], [0.0, 0.0, -0.312], [-1.538, 2.664, -0.312], [-4.614, -0.888, 0.312], [-1.538, 4.44, 0.312], [-3.076, 1.776, 0.312], [-4.614, -0.888, 2.199], [-1.538, 4.44, 2.199], [-3.076, 1.776, 2.199], [-1.538, 0.888, 2.83], [-3.076, -1.776, 2.83], [-4.614, 0.888, 2.83], [-1.536, 0.891, 4.724], [-3.076, -1.776, 4.724], [-4.615, 0.89, 4.724], [-4.61, -0.884, 5.352], [-1.541, 4.444, 5.351], [-3.076, 1.774, 5.351], [-4.607, -0.883, 7.239], [-1.543, 4.446, 7.237], [-3.076, 1.771, 7.236], [-1.539, 2.665, 7.858], [-4.611, 2.665, 7.863], [-3.076, 0.003, 7.902], [-1.543, 2.666, 9.729], [-4.609, 2.662, 9.739], [-3.081, 0.001, 9.835], [-1.509, 4.424, 10.395], [-0.043, 1.756, 10.434], [-3.065, 1.811, 10.447], [-0.828, 3.996, 12.727], [-0.458, 1.576, 12.76], [-3.154, 2.286, 12.797], [-3.045, -0.03, 13.06], [-1.959, -0.954, 14.914], [-4.314, 0.419, 15.072], [-4.327, -2.266, 15.132], [-1.998, 1.711, 15.225], [-1.265, 3.044, 17.38], [-3.571, 1.702, 17.392], [-1.26, 0.357, 17.372], [-3.574, -0.957, 17.256], [-2.798, 0.363, 19.611], [-0.479, 1.702, 19.602], [-2.798, 3.044, 19.612], [-0.486, 4.369, 19.783]]}, "structure_relaxed_in_r2scan": {"lattice_angstrom": [[0.0, 5.327, 0.0], [-4.614, -2.664, 0.0], [-2.012, -3.624, 37.932]], "species": ["Ta", "Rh", "Rh", "Rh", "Rh", "Rh", "Rh", "Ta", "Si", "Si", "C", "C", "C", "Si", "Si", "Si", "C", "C", "C", "Si", "Si", "Si", "C", "C", "C", "Si", "Si", "Si", "C", "C", "C", "Si", "Si", "Si", "C", "C", "C", "Si", "Si", "Si", "C", "C", "C", "Si", "Si", "Si", "C", "C", "C", "Si", "Si", "Si", "C", "C", "C", "Si", "Si", "Si", "C", "C", "C", "Si", "Si", "Si", "Si", "Rh", "Rh", "Si", "Rh", "Rh", "Rh", "Ta", "Rh", "Rh", "Rh", "Ta", "Rh", "Rh", "Rh", "Ta"], "cartesian_positions_angstrom": [[-4.615, 2.658, -16.17], [-0.023, 2.655, -16.038], [-2.297, 1.34, -16.036], [-2.3, 3.969, -16.034], [-3.843, 1.322, -13.799], [-3.841, -1.329, -13.803], [-1.545, -0.001, -13.798], [-1.539, 2.662, -12.975], [-4.614, 2.662, -12.128], [-3.077, -0.005, -12.107], [-1.538, 2.661, -10.554], [-4.615, 2.661, -10.312], [-3.077, -0.002, -10.299], [-1.537, 4.392, -9.767], [-3.038, 1.799, -9.768], [-0.04, 1.794, -9.767], [-1.537, 4.425, -7.878], [-3.065, 1.782, -7.878], [-0.013, 1.78, -7.877], [-4.611, 0.888, -7.242], [-1.539, 0.884, -7.242], [-3.078, -1.775, -7.242], [-1.538, 0.884, -5.35], [-3.078, -1.776, -5.351], [-4.612, 0.888, -5.351], [-4.614, -0.888, -4.721], [-1.538, 4.438, -4.721], [-3.076, 1.775, -4.721], [-4.614, -0.888, -2.836], [-1.538, 4.44, -2.836], [-3.076, 1.776, -2.836], [-3.076, 0.0, -2.205], [0.0, 0.0, -2.205], [-1.538, 2.664, -2.205], [-3.076, 0.0, -0.312], [0.0, 0.0, -0.312], [-1.538, 2.664, -0.312], [-4.614, -0.888, 0.312], [-1.538, 4.44, 0.312], [-3.076, 1.776, 0.312], [-4.614, -0.888, 2.199], [-1.538, 4.44, 2.199], [-3.076, 1.776, 2.199], [-1.538, 0.888, 2.83], [-3.076, -1.776, 2.83], [-4.614, 0.888, 2.83], [-1.542, 0.892, 4.721], [-3.081, -1.774, 4.721], [-4.62, 0.891, 4.721], [-4.617, -0.883, 5.353], [-1.546, 4.445, 5.352], [-3.082, 1.776, 5.351], [-4.621, -0.879, 7.239], [-1.553, 4.45, 7.238], [-3.088, 1.777, 7.236], [-1.553, 2.67, 7.858], [-4.624, 2.671, 7.864], [-3.089, 0.009, 7.897], [-1.555, 2.669, 9.734], [-4.624, 2.669, 9.751], [-3.094, 0.01, 9.825], [-1.532, 4.43, 10.382], [-0.049, 1.767, 10.436], [-3.077, 1.813, 10.447], [-0.808, 3.951, 12.729], [-0.456, 1.562, 12.788], [-3.182, 2.244, 12.817], [-3.002, -0.067, 12.996], [-1.926, -0.959, 14.878], [-4.271, 0.41, 15.06], [-4.292, -2.266, 15.154], [-1.962, 1.704, 15.208], [-1.236, 3.049, 17.364], [-3.55, 1.702, 17.372], [-1.232, 0.362, 17.366], [-3.541, -0.953, 17.259], [-2.783, 0.357, 19.596], [-0.461, 1.692, 19.579], [-2.784, 3.037, 19.584], [-0.472, 4.356, 19.758]]}}], "notes_on_the_results": {"notes": ["the search could add or remove atoms at the chemical potentials given, as if from a reservoir, and the interface energy includes what that gained; had the two crystals been their only source, with pure elements left over, the same cells would give 1.79 J/m², or less if those elements reacted in turn"]}, "run_times": ["structure search with the learned potential PET-MAD, 3 runs (80 to 223 atoms): 613 to 1,892 s each on 16 vCPUs (AMD EPYC).", "r²SCAN relaxation in our DFT code, 2 runs (80 to 223 atoms): 98 to 355 s each on 16 vCPUs (AMD EPYC).", "r²SCAN single point in our DFT code (223 atoms): 1,054 s on 16 vCPUs (AMD EPYC).", "r²SCAN single point in our DFT code (80 atoms): 56 s on 16 vCPUs (AMD EPYC)."]}